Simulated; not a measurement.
{"stack_from_the_bottom_up": "Ru(0001) | about 3 Cl atoms per nm² | Ru(0001)", "subject": "The electrical resistance and the adhesion of a join that holds foreign atoms, such as an etch, a precursor or the air leaves, as at the floor of a via in a chip's wiring.", "series": ["Conductors on both sides of about 3 Cl atoms per nm² (what changes is the conductor)", "Cl between two crystals of Ru(0001) (what changes is its amount)", "About 3 foreign atoms per nm² between two crystals of Ru(0001) (what changes is their element)"], "method": {"structure": "Plane-wave PAW r²SCAN in our DFT code, at 0 K, with a smooth cutoff centred on 450 eV and no spin–orbit coupling. The slab has 90 atoms and 57 Å², with vacuum beyond it and a dipole correction. Its crystals share one plane lattice, at which each bulk was relaxed along the normal. Each lead's outer planes keep that bulk's spacing, and the upper ones move as one block. The rest was relaxed with 12 k-points in the plane and 0.2 eV of Gaussian smearing, without spin.", "search": "The learned potentials PET-MAD-XS and PET-MAD proposed forms, in 1,665 relaxations and short anneals. Those varied each crystal's translation and twin, the foreign atoms' places, and the number of each lead's atoms at its face (by whole formula units), which come from or go to its bulk. The first, independent searches ended 0.00, 0.09, 0.10 and 0.10 J/m² over PET-MAD's lowest, and others went on from their forms, so a lower one may well exist. r²SCAN relaxed 13 forms, and the lowest that kept both leads' crystals whole is given. The faces, their orientation and the repeat were chosen, and the foreign atoms were kept at the join and from forming a gas's molecules, so their loss wasn't tried.", "resistance": "Landauer transmission at zero bias between two semi-infinite perfect crystals, from plane-wave PAW DFT in our DFT code, in r²SCAN, PBEsol and LAK (the meta-GGA of Lebeda, Aschebrock and Kümmel), all on one structure. The junction's potential comes from a slab of 189 atoms, with about 15 Å or more of each crystal, k-points that span 38 Å or more, a Gaussian smearing of 0.1 eV and no search for lower electronic states. Each crystal's potential comes from a bulk run of its own. The plane waves fade out smoothly around 450 eV in r²SCAN, 390 eV in PBEsol and 570 eV in LAK. The conductance per area, G, is averaged over the electrons' energies at 300 K, with the atoms at rest, and is summed over 100 inequivalent k-points in r²SCAN, on a fixed mesh of 14×14. With G₁ and G₂ the perfect crystals' ballistic conductances, the specific resistance is 1/G − (1/G₁ + 1/G₂)/2, a formula that takes the arriving electrons' directions to be randomised. 1 fΩ m² is 10⁻¹⁵ Ω m².", "adhesion": "The work of separation is the least that was found for a cut at the join, with the foreign atoms free to take any place on either face, so a fast crack may need more. The leads' atoms only relax after each such move, though that can rebuild a face. None comes from or goes to the bulk on parting, so the faces keep any vacancies of the join. The potentials relaxed 700 partings, and r²SCAN their best 6. Those came from two independent searches, whose works agreed within 0.01 J/m². They tried other places for the foreign atoms only in cuts that ran among them or within about a plane of the nearest, though then from any depth, and only relaxed the other cuts. Each half keeps the stack's plane lattice, and was shaken and relaxed by r²SCAN, with no other search for reconstructions. The energies are single points with 28 k-points and 0.15 eV of smearing, extrapolated to none, each with a search for lower electronic states, which tries other magnetic orders in r²SCAN only. PBEsol and RPBE use r²SCAN's structures, scaled evenly to their own mean volume of the two leads."}, "checks_and_errors": {"resistance": "This method missed its lab check. On sharp joins of 27 pairs of elemental metals, the main method differed from the resistances measured in cold, mostly sputtered multilayers by a factor of 1.8 on average, with 16 too high, and several off by over threefold. A magnet counted by a quarter of the sum of its two spins' resistances. Without the 4 pairs that mix most in those samples the mean factor was 1.6. Where two pairs' measurements differ by over 75%, it ordered them rightly 83% of the time. Through a layer of h-BN it was many orders of magnitude under the one measurement, whose transferred sheet may not have been in clean contact. We found no usable measurement for a conducting liner, a residue or a compound's join. As a second code, SIESTA with TBtrans repeated 88 of our smaller junctions in PBEsol, on the same structures and by the same formula. Of those, 53 had a liner or residue, and 81 were drawn at random. It gave no result on 2 more. It hadn't finished 2 more. Our DFT code's whole resistance differed from SIESTA's by a median 1.9%, and by at most 17%.", "adhesion": "Works of adhesion missed our lab check, on 12 similar pairs, nearly all with Cu. Clean cells at 0 K differed from the measurements, most of which were made hot, by 99% of their size on average (10 too high).", "our_tests_of_these_stacks": "In 12 stacks, longer leads with refined k-points moved the resistance by under 4%, but by 9% through graphene. In eight, denser k-points moved the work by under 1%. The structure is far less sure. Nearly tied forms have differed twofold in resistance. In ten such joins a repeat of 1.6 to 2 times the area, with nearly the same amount, changed the resistance by a median 11% and by up to 33%. It changed the work by a median 11% and by up to 43%, except that the weakest join's doubled. Those changes include any misses of the searches. In 12 drawn at random, a search of twice the effort from another seed ended over 0.01 J/m² lower twice and higher twice, by up to 0.09 J/m² (about 4% of a typical work). ", "limits": "A join with foreign atoms is in the lowest form that was found with the conductors' faces free to rearrange, and not as a process would leave it. Leads of one conductor are aligned or twinned, so their clean join has no ordinary grain boundary and little or no resistance, whereas two conductors' has its own. The repeat is too small for wide islands. Semilocal functionals can make an oxide or a halide conduct too well."}, "layers_in_r²SCAN": {"lower Ru": {"crystal": "hcp", "surface_cells": 9, "principal_strains_in_the_plane_percent": [0.0, 0.0], "strain_along_the_normal_percent": 0.0}, "Cl": {"atoms": {"Cl": 2}, "atoms_per_nm2": 3.5, "range_of_their_heights_A": 1.38}, "upper Ru": {"crystal": "hcp", "surface_cells": 9, "principal_strains_in_the_plane_percent": [0.0, 0.0], "strain_along_the_normal_percent": 0.0, "least_angle_between_its_closest_rows_and_those_of_the_crystal_below_deg": 0}, "the_conductor's_atoms_at_the_join_beyond_two_perfect_faces": -2}, "resistance": {"by_method": {"r²SCAN": {"specific_resistance_fOhm_m2": 0.396, "conductance_per_fOhm_m2": 1.015, "perfect_crystal's_ballistic_conductance_per_fOhm_m2": 1.7, "percent_of_channels_reflected": 40.2, "change_in_the_resistance_on_every_other_k_point_percent": -1.4}, "PBEsol": {"specific_resistance_fOhm_m2": 0.4, "conductance_per_fOhm_m2": 1.009, "perfect_crystal's_ballistic_conductance_per_fOhm_m2": 1.69, "percent_of_channels_reflected": 40.3, "change_in_the_resistance_on_every_other_k_point_percent": -1.0}, "LAK": {"specific_resistance_fOhm_m2": 0.396, "conductance_per_fOhm_m2": 1.019, "perfect_crystal's_ballistic_conductance_per_fOhm_m2": 1.71, "percent_of_channels_reflected": 40.3, "change_in_the_resistance_on_every_other_k_point_percent": -2.1}}, "range_across_methods_as_percent_of_their_mean": 1.0, "what_it_adds_to_a_via_of_10_by_10_nm_in_r²SCAN_ohm": 3.96}, "adhesion": {"the weakest cut": {"work_of_separation_J_m2": {"r²SCAN": 3.23, "PBEsol": 3.78, "RPBE": 2.46}, "Cl_atoms_on_each_half": {"lower": 0, "upper": 2}, "outer_layers_of_each_relaxed_half_ending_at_its_face": {"lower": "9 Ru / 9 Ru / 9 Ru", "upper": "9 Ru / 7 Ru / 2 Cl"}, "work_functions_of_the_parted_faces_in_r²SCAN_eV": {"lower half": 4.96, "upper half": 5.08}}}, "other_low_forms": [{"r²SCAN_energy_over_the_given_form_J_m2": 0.018, "r²SCAN_specific_resistance_fOhm_m2": 0.397}, {"r²SCAN_energy_over_the_given_form_J_m2": 0.019, "r²SCAN_specific_resistance_fOhm_m2": 0.395}], "with_copper_for_comparison": {"Cu(111) | about 3 Cl atoms per nm² | Cu(111)": {"specific_resistance_fOhm_m2": {"r²SCAN": 0.393, "PBEsol": 0.374, "LAK": 0.411}, "work_of_separation_J_m2": {"r²SCAN": 1.85, "PBEsol": 2.05, "RPBE": 1.1}}}, "bonds_and_charges_in_r²SCAN": {"Cl": {"its_atoms": {"Cl": {"atoms": 2, "mean_bader_charge_e": -0.51}}, "their_neighbours": {"Cl-Cl": {"shortest_A": 2.82}, "Cl-Ru": {"shortest_A": 2.36, "within_2.96_A": {"for_each_atom": 8.0, "mean_A": 2.64}}}, "the_leads'_atoms_that_it_touches_beyond_that_range": {"Ru": {"atoms": 16, "mean_bader_charge_e": 0.05}}}, "the leads' deeper relaxed planes": {"lower Ru": {"Ru": {"atoms": 16, "mean_bader_charge_e": 0.01}}, "upper Ru": {"Ru": {"atoms": 16, "mean_bader_charge_e": 0.01}}}, "net_bader_charge_e_per_nm2": {"Cl": -1.8}}, "notes": ["From the bottom up, the repeat's layers of atoms around the Cl are 9 Ru / 8 Ru + 1 Cl / 8 Ru + 1 Cl / 9 Ru, with 2.2, 2.1 and 2.2 Å between their mean heights. The plane there that the fewest bonds between the leads' atoms cross has 80% as many as in the lower crystal, counting a bond as fading from 2.72 to 3.04 Å.", "On parting, 1 Ru of the leads moved by over 1 Å (up to 2.9), and the work includes whatever that rebuilding gains.", "r²SCAN found moments of up to 0.5 μB in the upper half, counting the slab's far faces. The other methods' single points lost them, so those moments may be an artefact of r²SCAN."], "structure": {"about": "The relaxed slab. Its first 18 atoms and its next 18 are perfect crystal, which the lower and the upper lead continue.", "cell_A": [[8.1127, 0.0, 0.0], [-4.0563, 7.0258, 0.0], [0.0, 0.0, 33.0]], "atoms_A": [["Ru", 0.0, 0.0, 8.631], ["Ru", -1.352, 2.342, 8.631], ["Ru", -2.704, 4.684, 8.631], ["Ru", 2.704, 0.0, 8.631], ["Ru", 1.352, 2.342, 8.631], ["Ru", 0.0, 4.684, 8.631], ["Ru", 5.408, 0.0, 8.631], ["Ru", 4.056, 2.342, 8.631], ["Ru", 2.704, 4.684, 8.631], ["Ru", -2.704, 6.245, 6.5], ["Ru", 0.0, 1.561, 6.5], ["Ru", -1.352, 3.903, 6.5], ["Ru", 0.0, 6.245, 6.5], ["Ru", 2.704, 1.561, 6.5], ["Ru", 1.352, 3.903, 6.5], ["Ru", 2.704, 6.245, 6.5], ["Ru", 5.408, 1.561, 6.5], ["Ru", 4.056, 3.903, 6.5], ["Ru", 4.102, 3.879, 23.648], ["Ru", 2.75, 6.221, 23.648], ["Ru", 5.454, 1.537, 23.648], ["Ru", -1.307, 3.879, 23.648], ["Ru", -2.659, 6.221, 23.648], ["Ru", 0.045, 1.537, 23.648], ["Ru", 1.398, 3.879, 23.648], ["Ru", 0.046, 6.221, 23.648], ["Ru", 2.75, 1.537, 23.648], ["Ru", 2.75, 4.66, 25.779], ["Ru", 1.398, 7.002, 25.779], ["Ru", 4.102, 2.318, 25.779], ["Ru", -2.659, 4.66, 25.779], ["Ru", -4.011, 7.002, 25.779], ["Ru", -1.307, 2.318, 25.779], ["Ru", 0.046, 4.66, 25.779], ["Ru", -1.307, 7.002, 25.779], ["Ru", 1.398, 2.318, 25.779], ["Ru", -2.682, 6.179, 15.042], ["Ru", 4.068, 3.896, 15.034], ["Ru", 0.013, 6.236, 15.05], ["Ru", 2.773, 1.573, 15.041], ["Ru", 1.392, 3.972, 15.054], ["Ru", 2.663, 6.174, 15.055], ["Ru", 5.333, 1.519, 14.996], ["Ru", 8.097, 0.0, 12.855], ["Ru", -1.352, 2.341, 12.862], ["Ru", -2.708, 4.69, 12.874], ["Ru", 2.684, 0.011, 12.901], ["Ru", 1.343, 2.356, 12.854], ["Ru", 0.004, 4.68, 12.898], ["Ru", 5.414, -0.002, 12.897], ["Ru", 4.05, 2.341, 12.874], ["Ru", 2.706, 4.683, 12.89], ["Ru", -2.702, 6.245, 10.743], ["Ru", -0.006, 1.564, 10.77], ["Ru", -1.351, 3.904, 10.745], ["Ru", -0.003, 6.245, 10.757], ["Ru", 2.704, 1.558, 10.744], ["Ru", 1.352, 3.905, 10.753], ["Ru", 2.702, 6.242, 10.753], ["Ru", 5.407, 1.559, 10.745], ["Ru", 4.053, 3.903, 10.757], ["Ru", 2.736, 4.667, 17.229], ["Ru", 4.033, 2.305, 17.238], ["Ru", -2.682, 4.724, 17.237], ["Ru", 4.103, 6.916, 17.283], ["Ru", 1.358, 6.932, 17.226], ["Ru", 0.086, 4.729, 17.224], ["Ru", -1.319, 7.008, 17.245], ["Ru", 1.473, 2.358, 17.283], ["Ru", 4.122, 3.867, 19.378], ["Ru", 2.746, 6.224, 19.381], ["Ru", 5.462, 1.522, 19.425], ["Ru", -1.291, 3.879, 19.424], ["Ru", -2.655, 6.214, 19.405], ["Ru", 0.045, 1.537, 19.417], ["Ru", 1.391, 3.88, 19.382], ["Ru", 0.043, 6.221, 19.389], ["Ru", 2.756, 1.537, 19.405], ["Ru", 2.753, 4.659, 21.522], ["Ru", 1.398, 7.0, 21.526], ["Ru", 4.102, 2.321, 21.535], ["Ru", -2.661, 4.659, 21.536], ["Ru", -4.012, 7.001, 21.534], ["Ru", -1.3, 2.315, 21.509], ["Ru", 0.047, 4.662, 21.526], ["Ru", -1.304, 7.001, 21.522], ["Ru", 1.399, 2.32, 21.534], ["Cl", 6.395, 2.553, 16.832], ["Cl", 0.411, 1.325, 15.447], ["Ru", -1.354, 3.988, 14.996]]}, "run_times": ["r²SCAN relaxation of a bulk crystal, in our DFT code (2 atoms): 7 s on 8 vCPUs (AMD EPYC).", "r²SCAN relaxation of the bulk crystals on their common plane lattice, in our DFT code (2 atoms): 11 s on 8 vCPUs (AMD EPYC).", "search for the stack's forms with the learned potentials PET-MAD-XS and PET-MAD, 7 runs (90 atoms): 827 to 2,593 s each on 16 vCPUs (AMD EPYC, Intel Xeon).", "r²SCAN relaxation of the stack, in our DFT code, 13 runs (88 to 90 atoms): 12 to 23 s each on one H200.", "r²SCAN single point of a strained bulk crystal, in our DFT code (2 atoms): 19 s on 8 vCPUs (AMD EPYC).", "r²SCAN single point, in our DFT code, 6 runs (45 to 90 atoms): 24 to 51 s each on one H200.", "search for the weakest cut with the learned potentials PET-MAD-XS and PET-MAD, 2 runs (90 atoms): 92 to 128 s each on 16 vCPUs (Intel Xeon).", "r²SCAN relaxation of one of the parted halves, in our DFT code, 13 runs (44 to 46 atoms): 8 to 14 s each on one H200.", "PBEsol relaxation of a bulk crystal, in our DFT code (2 atoms): 10 s on 8 vCPUs (AMD EPYC).", "PBEsol single point, in our DFT code, 3 runs (45 to 90 atoms): 16 to 21 s each on one H200.", "RPBE relaxation of a bulk crystal, in our DFT code (2 atoms): 7 s on 8 vCPUs (AMD EPYC).", "RPBE single point, in our DFT code, 3 runs (45 to 90 atoms): 11 to 26 s each on one H200.", "r²SCAN transmission in our DFT code, 3 runs (189 atoms): 91 to 96 s each on one H200.", "PBEsol transmission in our DFT code (189 atoms): 96 s on one H200.", "LAK transmission in our DFT code (189 atoms): 131 s on one H200."]}